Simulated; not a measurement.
{"formula": "Fe3PdN", "space_group": "Pm-3m", "property": "phonon-limited electrical resistivity", "method": {"name": "Harmonic phonons and their coupling to each spin's electrons by linear response in PBEsol, without spin–orbit coupling, and then the Boltzmann equation with the spins held in the ground state's order, whose result our own script scales to the converged plasma energies", "program": "dft", "known_error": "It leaves out magnons and disorder of the spins, and in our tests it gave 0.24 to 0.79 times the measured resistivities of seven magnets that are ordered at 300 K, and Fe's current a polarisation of 21%, against 77% measured in a film (arXiv:2412.20531)."}, "notes": ["The mesh of phonons stands for a supercell 13 Å wide.", "The current is shared between the spins by Ziman's formula, as if only phonons scattered, and no collision flipped a spin.", "Magnons and disorder of the spins are left out. They add to the resistivity and mix the two spins' currents, the more so the nearer the ordering temperature is, which isn't calculated here.", "A magnet's phonons are interpolated plainly, with no correction from the mesh for the Fermi surface, which can put λ a fifth or more off.", "These numbers are for spins that are held in order, which can itself make directions differ. If the real crystal orders only below 300 K, or not at all, then at 300 K its current isn't polarised, and any disordered moments may scatter more than the phonons do.", "It's in PBEsol since we don't run r²SCAN's linear response on magnets.", "The remaining notes are on the crystal's structure and ground state.", "r²SCAN can give a metal moments that are too large, or that the real one lacks, and can choose the wrong order."], "caution": "Some of these results are doubtful; see the notes after them.", "values": {"resistivity_300K_microohm_cm": 31, "current_weighted_mean_free_path_300K_nm": 5.5, "currents_spin_polarisation_towards_the_majority_percent": 32, "carriers_by_spin": {"majority": {"plasma_energy_eV": 3.2, "states_at_fermi_level_per_eV_per_atom": 0.17, "electron_phonon_coupling_lambda": 0.51, "transport_electron_phonon_coupling": 0.53}, "minority": {"plasma_energy_eV": 2.5, "states_at_fermi_level_per_eV_per_atom": 0.55, "electron_phonon_coupling_lambda": 0.57, "transport_electron_phonon_coupling": 0.57}}}, "structure": {"cell": {"a": 3.846}, "sites": [["Fe", "3c", 0, 0.5, 0.5], ["Pd", "1a", 0, 0, 0], ["N", "1b", 0.5, 0.5, 0.5]], "relaxed_in": "r²SCAN", "starting_structure": "a calculated one from the Materials Project"}, "ground_state": {"method": "r²SCAN", "program": "dft", "energy_above_hull_meV_per_atom": 0, "magnetic_order": "ferromagnetic"}, "notes_on_the_results": {"notes": ["The values aren't for the structure given, but for the one to which it relaxes again in PBEsol, where its volume is 3.9% smaller. The moments within its atoms' spheres are 13% below the ground state's, and its net moment is 7.94 μB per formula unit, against the ground state's 8.78.", "Any mean free path isn't scaled to the converged plasma energies, and its convergence wasn't checked. With an eighth of the points on the mesh for the Fermi surface, the resistivity differs by 2%. For any spin that carries much of the current, the full mesh's density of states is within 3% of the converged one. The phonons' own mesh wasn't refined."]}, "run_times": {"this_property": ["PBEsol single point, 2 runs (5 atoms, spin-polarised): 7 s (256 k-points) and 9 s (1,458 k-points) on 4 vCPUs (Intel Xeon).", "PBEsol relaxation (5 atoms, 686 k-points, spin-polarised, 4 steps): 4 s on 4 vCPUs (AMD EPYC).", "PBEsol DFPT electron–phonon coupling with its ground state and Boltzmann resistivity (5 atoms, 864 k-points, 32-point q-mesh, 16,384-point fine k- and q-mesh, spin-polarised): 7.7 min on 60 vCPUs (Intel Xeon).", "Together these used 7.7 vCPU-hours."]}}